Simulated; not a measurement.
{"formula": "CaGa2O4", "space_group": "Pna2_1", "property": "band gap", "method": {"name": "HSE06, without phonons or spin–orbit coupling, but for the values that name the coupling", "program": "dft"}, "values": {"band_gap_eV": 4.87, "gap_type": "direct", "valence_top_at": "Γ", "conduction_bottom_at": "Γ", "least_direct_gap_eV": 4.87, "band_gap_with_spin_orbit_eV": 4.87}, "structure": {"cell": {"a": 10.329, "b": 7.727, "c": 9.133}, "sites": [["Ca", "4a", 0.1144, 0.0027, 0], ["Ca", "4a", 0.1796, 0.4933, 0.0482], ["Ga", "4a", 0.094, 0.6853, 0.6717], ["Ga", "4a", 0.1166, 0.2838, 0.6729], ["Ga", "4a", 0.129, 0.6917, 0.3448], ["Ga", "4a", 0.1517, 0.2399, 0.3458], ["O", "4a", 0.0314, 0.4764, 0.6081], ["O", "4a", 0.0423, 0.2404, 0.8529], ["O", "4a", 0.047, 0.1729, 0.1944], ["O", "4a", 0.0921, 0.1338, 0.5157], ["O", "4a", 0.1798, 0.6578, 0.8443], ["O", "4a", 0.1974, 0.4706, 0.3193], ["O", "4a", 0.2058, 0.7455, 0.5223], ["O", "4a", 0.2037, 0.7946, 0.1789]], "relaxed_in": "r²SCAN", "starting_structure": "a measured one from the Crystallography Open Database"}, "ground_state": {"method": "r²SCAN", "program": "dft", "energy_above_hull_meV_per_atom": 0, "band_gap_eV": 3.77, "magnetic_order": "none"}, "notes_on_the_results": {"notes": ["Spin–orbit coupling doesn't change the gap in r²SCAN on this structure, and so is taken not to change HSE06's."], "on_the_method": {"known_error": "In our tests on crystals other than halides to which it gave 4 to 6 eV, HSE06 missed 14 measured band gaps by 0.4 eV on average, nearly always too narrow, and 28 edges of absorption by as much, either way."}}, "run_times": {"this_property": ["HSE06 single point (56 atoms, 8 k-points): 54 s on 32 vCPUs (Intel Xeon).", "r²SCAN+SOC single point with band energies (56 atoms, 3×3×3 k-mesh, with a search for the band edges over many further k-points): 8.1 min on 16 vCPUs (AMD EPYC).", "Together these used 2.6 vCPU-hours.", "Of these, the runs added for a study of the band edges with spin–orbit coupling (methods run: r²SCAN+SOC) used 2.2 vCPU-hours.", "A calculation may also rest on runs that weren't added for it."]}}